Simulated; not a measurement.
{"formula": "CuAlTeSe", "space_group": "Cc", "property": "spontaneous polarisation and its reversal", "method": {"name": "r²SCAN, with a search for a non-polar structure from which the Berry phase could be followed, at 0 K", "program": "The DFT code, with our own scripts for that search", "known_error": "The error of these figures isn't known, since our tests against measurement counted no such run."}, "notes": ["Of four far references that were found, DFT was given only the two that a learned potential, PET-OMat, chose after relaxing each itself. No value here is the potential's.", "The search can miss a real ferroelectric, as in our tests it did NaNO₂, which reverses by turning its groups.", "The values leave out spin–orbit coupling.", "The remaining notes are on the crystal's structure and ground state.", "r²SCAN puts Cu's and Ag's filled d levels too high, so such a compound's gap is typically 0.6 to 1.1 eV too narrow, and can close."], "caution": "Some of these results are doubtful; see the notes after them.", "structure": {"cell": {"a": 8.228, "b": 8.225, "c": 7.037, "beta": 124.99}, "sites": [["Cu", "4a", 0, 0.1375, 0], ["Al", "4a", 0.0245, 0.3869, 0.499], ["Te", "4a", 0.1355, 0.1218, 0.7498], ["Se", "4a", 0.1385, 0.3758, 0.2491]], "relaxed_in": "r²SCAN", "starting_structure": "a calculated one from the Open Quantum Materials Database"}, "values": {"spontaneous_polarisation_μC_per_cm2": null, "switching_barrier_upper_bound_meV_per_atom": null, "polar_well_depth_upper_bound_meV_per_atom": null, "ideal_switching_field_upper_bound_MV_per_cm": null}, "ground_state": {"method": "r²SCAN", "program": "dft", "energy_above_hull_meV_per_atom": 16, "magnetic_order": "none"}, "notes_on_the_results": {"notes": ["This run failed a check, so its figures are only in these notes, as calculated, and aren't given as values. The non-polar structure that was found is so distant that, without a firm path to it, it says little of the polar well.", "No polarisation or barrier is given. The reference is a non-polar structure halfway to the reversed crystal, but it has no gap, or one under 0.15 eV, in r²SCAN (whose gaps are usually too narrow). Each atom is taken straight to a nearby place of its kind in the reversed copy, so routes on which a group turns far, and most on which layers slide, aren't tried.", "Relaxed with its symmetry held, the reference has space group C2/c, and came out 543 meV per atom above the crystal.", "With its own axes and origin, it has a = 8.696 Å, b = 7.242 Å, c = 7.297 Å and beta = 113.75°, with Cu at 4e (0, 0.2625, 0.25), Al at 4e (0, 0.7256, 0.25), Te at 4a (0, 0, 0) and Se at 4b (0, 0.5, 0).", "Another reference, in space group C2/c, lies 543 meV per atom above the crystal. It gives no polarisation, since it has no gap, or one under 0.15 eV, in r²SCAN (whose gaps are usually too narrow).", "The reference lies so high that it says little of how firmly the crystal is polar, and no depth is given for the polar well.", "The search found only far references, which take a large shear, or a shift of over 1.2 Å for some atom or 0.56 Å as a root mean square. A real crystal may well not switch by so long a route."]}, "run_times": {"this_property": ["The learned potential PET-OMat, screening of polarisation-switching paths (8 atoms, 4 paths): 15 s on 4 vCPUs (AMD EPYC).", "r²SCAN relaxation, 2 runs (8 atoms, 60 k-points): 29 s (12 steps) and 32 s (14 steps) on 4 vCPUs (AMD EPYC).", "r²SCAN relaxation, 4 runs (8 atoms): from 10 s (100 k-points, 5 steps) to 19 s (175 k-points, 7 steps) on 16 vCPUs (AMD EPYC), summing to 56 s.", "r²SCAN single point with band energies, 6 runs (8 atoms, 147 k-points): from 12 s (bands at 102 k-points) to 16 s (bands at 104 k-points) on 16 vCPUs (AMD EPYC), summing to 82 s.", "Together these used 42 vCPU-minutes."]}}